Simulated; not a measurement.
{"formula": "YTaO4", "space_group": "C2/c", "property": "point defect", "of": {"defect": "interstitial H"}, "method": {"name": "DD-RSH-CAM supercell at one k-point, with the atoms held where r²SCAN left them after a search in PBEsol, and corrected for its size", "program": "VASP 6.6.1, with our DFT code for the band gap and the permittivities, and pydefect 0.10.1 for the correction", "known_error": "Hydrogen's levels were 0.13 eV from measured ones on average in eight semiconductors, though in wide gaps it came out deep where a shallow state is also seen."}, "notes": ["Charges from +1 to −1 were calculated, in a supercell of 60 atoms whose images lie 9.8 Å apart. There, at one mean-value k-point, away from Γ, VASP relaxed twelve defect structures with PBEsol, and then, with r²SCAN, the best at each charge that the defect held. A relaxation stops, often at its first step in the second functional, once it is predicted to gain under 4 meV more in the first or 8 meV in the second, and that gain is counted. One that runs out of steps may have up to 50 meV left. The size correction (after Kumagai and Oba) uses a static permittivity of 13 to 29 by axis.", "VASP then ran DD-RSH-CAM on four of the defect's structures and on the perfect cell, with the atoms held. Those are the states that were stable in r²SCAN or might become so, and the hybrid hasn't tested any other charge. The valence-band top is the perfect cell's highest level, moved by r²SCAN's step from its k-point to the true top, and the gap of 7.0 eV is DD-RSH-CAM's by our DFT code. These values leave out spin–orbit coupling, which hardly changes the ground state's gap. DD-RSH-CAM's share of exact exchange falls from 100% at short range to 23% at long range, which is the inverse of the crystal's electronic permittivity, and is half way between at 0.3 Å. Where a band edge is made of d levels whose shell isn't full, DD-RSH-CAM's gap can be far too wide: by 1 to 3 eV in the monoxides from MnO to NiO (Liu et al., 2020, J. Phys.: Condens. Matter 32, 015502). In our tests it is 0.7 eV too wide in TiO₂, whose shell is empty, and in LiCoO₂, whose cobalt has no moment, it is 6.5 eV where HSE06 gives 4.2.", "Only its likeliest places were calculated, so a lower one may have been missed. Only the nearest neighbours are listed, so longer bonds may be left out.", "The remaining notes are on the crystal's structure and ground state.", "In a wide-gap oxide of Ti, V, Nb, Ta, Mo or W, the gap in r²SCAN is typically 0 to 15% below the measured edge of absorption, by our tests."], "caution": "Some of these results are doubtful; see the notes after them.", "structure": {"cell": {"a": 6.99, "b": 10.966, "c": 5.06, "beta": 130.65}, "sites": [["Y", "4e", 0, 0.1314, 0.25], ["Ta", "4e", 0, 0.6018, 0.25], ["O", "8f", 0.1575, 0.2903, 0.6607], ["O", "8f", 0.2426, 0.4686, 0.2118]], "relaxed_in": "r²SCAN", "starting_structure": "a calculated one from the Materials Project"}, "values": {"host_band_gap_eV": 6.98, "stable_charges": [1, -1], "transition_levels": [{"charges": "+1/-1", "above_valence_band_eV": 4.99, "below_conduction_band_eV": 1.99}]}, "ground_state": {"method": "r²SCAN", "program": "our DFT code", "energy_above_hull_meV_per_atom": 0, "magnetic_order": "none"}, "notes_on_the_results": {"notes": ["As the Fermi level rises through the gap, the defect's charge goes from +1 to −1. (+1/−1) lies 4.99 eV above the valence-band top and 1.99 eV below the conduction-band bottom. It takes more than one electron at once (negative U), and there the charge 0 lies 0.57 eV higher.", "Counting from the valence-band top, the study from r²SCAN's energies, in HSE06's gap of 5.7 eV, has (+1/−1) at 4.05 eV. That puts (+1/−1) 1.66 eV below HSE06's conduction-band bottom.", "At a charge of +1, it has 1 O at 1.02 Å. At a charge of −1, it has 1 Ta at 1.80 Å, 2 O at 2.13 Å and 1 Y at 2.16 Å.", "Another form of this crystal is 4 meV per atom lower, so this one may be unstable to a distortion that this supercell can't hold."]}, "run_times": {"this_property": ["Our DFT code, r²SCAN DFPT permittivity and Born charges with their ground state (12 atoms, 75 k-points, further k-points of its own for the field's response): 6 s on 16 vCPUs (AMD EPYC).", "Our DFT code, RPA@r²SCAN dielectric matrix at one q-point with its ground state (12 atoms, 4 k-points, 1,321 empty bands, 150 eV screening cutoff): 15 s on 16 vCPUs (AMD EPYC).", "Our DFT code, DD-RSH-CAM single point (12 atoms, 45 k-points): 22 s on 16 vCPUs (AMD EPYC).", "Our DFT code, DD-RSH-CAM's screened stand-in single point with band energies (12 atoms, 45 k-points, bands at 4 k-points): 56 s on 16 vCPUs (Intel Xeon).", "Our DFT code, r²SCAN single point (12 atoms, 75 k-points): 8 s on 4 vCPUs (AMD EPYC).", "Our DFT code, HSE06 single point with band energies (12 atoms, 45 k-points, bands at 4 k-points): 39 s on 16 vCPUs (AMD EPYC).", "Our DFT code, r²SCAN single point with band energies (12 atoms, 147 k-points, bands at 4 k-points): 11 s on 4 vCPUs (AMD EPYC).", "Our DFT code, r²SCAN DFPT Γ-point phonons, permittivity and Born charges with their ground state (12 atoms, 75 k-points, further k-points of its own for the field's response): 18 s on 16 vCPUs (AMD EPYC).", "pydefect, finite-size charge corrections, 21 runs: 2 to 3 s each on 4 vCPUs (AMD EPYC), summing to 52 s.", "Its runs, timed or not, include those on the perfect crystal, and the semilocal search for the defect's structures."]}}